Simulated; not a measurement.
{"formula": "Cu3AsO4", "space_group": "I-42m", "property": "lattice thermal conductivity", "of": {"temperature_K": 300}, "method": {"name": "harmonic phonons by finite displacements in r²SCAN", "program": "Our DFT code for the forces and phonopy 4.13 for the interpolation, with our own scripts for the force constants and sums", "known_error": "In our tests of r²SCAN, 11 of 136 crystals with a measured structure had an imaginary mode, and in 7 crystals whose lowest mode was at 20i to 73i cm⁻¹, VASP's lay within 9 cm⁻¹ of it."}, "notes": ["The electrons are smeared by 0.15 eV, which weakens any anomaly that comes from the Fermi surface.", "In a metal an imaginary mode can depend on the functional: in our test on a compound without moments, one of about 70i cm⁻¹ in r²SCAN was a real 75 in PBEsol.", "The k-points can move a metal's low modes far: in our tests a denser mesh raised one by half in one metal, and made a large imaginary one real in another.", "The remaining notes are on the crystal's structure and ground state.", "r²SCAN binds monovalent Cu in oxides too weakly against divalent Cu and the metal, by about 0.1 eV for each Cu atom in our test against measurement. So it makes Cu₂O unstable against CuO and Cu, though the real one is stable.", "r²SCAN puts Cu's and Ag's filled d levels too high, so such a compound's gap is typically 0.8 to 1.5 eV too narrow, and can close."], "caution": "Some of these results are doubtful; see the notes after them.", "structure": {"cell": {"a": 4.576, "c": 9.147}, "sites": [["Cu", "2a", 0, 0, 0], ["Cu", "4d", 0, 0.5, 0.25], ["As", "2b", 0, 0, 0.5], ["O", "8i", 0.2169, 0.2169, 0.3911]], "relaxed_in": "r²SCAN", "starting_structure": "a calculated one from the Open Quantum Materials Database"}, "values": {"conductivity_W_per_m_K": null}, "ground_state": {"method": "r²SCAN", "program": "our DFT code", "energy_above_hull_meV_per_atom": 157, "magnetic_order": "none"}, "notes_on_the_results": {"notes": ["No conductivity was calculated, since the Boltzmann equation needs every phonon to be real.", "The imaginary modes weren't calculated again with more k-points, although too few can make one where the bands are steep.", "There are imaginary modes at 4 of the 4 wavevectors that were calculated. The lowest calculated mode is 95i cm⁻¹ at Γ. It has 80% of its kinetic energy on Cu and 14% on As, and moves the atoms mostly along c. Cu moves furthest. So the crystal, as calculated, would distort at 0 K, unless zero-point motion prevents it. Heat can make such a structure stable, which harmonic phonons can't show."]}, "run_times": {"this_property": ["Our DFT code, r²SCAN single point (8 atoms, 1,024 k-points): 29 s on 4 vCPUs (AMD EPYC).", "Our DFT code, r²SCAN single point, 34 runs: from 18 s (8 atoms, 1,024 k-points) to 52 s (16 atoms, 512 k-points) on 16 vCPUs (AMD EPYC), summing to 21 min.", "phonopy, phonon spectrum and thermal properties from given force constants (8 atoms): 2 s on 4 vCPUs (AMD EPYC).", "phonopy, phonon density of states from given force constants (8 atoms): 2 s on 4 vCPUs (AMD EPYC).", "Together these used 5.7 vCPU-hours."]}}